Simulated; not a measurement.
{"series": "Core levels after adsorption of MoOCl4 on hydroxylated crystalline oxides", "what_changes": "the oxide", "about": "These values are gathered from the members' own records, and the series may have further members that aren't given here. A pair of members is compared in the methods that have both. The methods disagree on it if two put it in opposite orders, each by more than any stated margin, and it's otherwise too close to tell if one is within that margin. Signs are counted likewise. A percentage is null where the mean size is within the margin. Agreement between methods doesn't show that they're right.", "quantities": [{"quantity": "Cl 2p3/2 binding energy from the clean face's vacuum level, in eV", "methods_and_checks": ["Plane-wave PAW DFT in VASP 6.6.1, as the difference of total energies with and without a core hole, corrected on a surface for the hole's periodic images. Each functional takes the same structure, which r²SCAN+rVV10 in our DFT code relaxed, mostly from a learned potential's proposal. Each element's binding energies are tied to one measured line, so the functionals' agreement on their size shows little, and it's their changes between members that test them. The runs have a frozen core, and on our test molecules r²SCAN's 2p shifts of Al, Si, P and S were on average 6 to 7% larger than all-electron PySCF's, by up to 0.6 eV, and some metals' were off by as large a share or more. A small shift whose initial- and final-state parts nearly cancel can be off by a larger one. A member with unlike atoms of an element gives the sort that its note names. Unless the quantity names an element, that atom can be of another element from one member to the next, as the one that binds comes first. Outside metals each face has its own zero, its vacuum level, so a change of binding energy between faces includes that of their potentials, and spectra wouldn't show it as it stands. Members can differ in their site and coverage, and their own records have the known errors."], "members": [{"member": "hydroxylated α-Al₂O₃(0001), with 15.3 bridging OH per nm²", "note": "2p3/2 of Cl in MoOCl4, bonded to Mo; the mean of 1 at 202.29 and 3 at 202.71 in r²SCAN; its own record has a doubt; its sort is unchecked against measurements. At least one line's energy was slow to settle, probably as electrons drifted into a level that the hole pulls down, so every functional's value may include some or all of that transfer. At least one line's values, but for PBEsol's, are from a second start, which stops sooner, with less transfer of electrons, and where a transfer is real the first may be the better.", "r²SCAN": 202.6, "HSE06": 202.79, "PBEsol": 202.57}, {"member": "α-cristobalite SiO₂(101) with 4.9 single silanols per nm²", "note": "2p3/2 of Cl in MoOCl4, bonded to Mo; its sort is unchecked against measurements", "r²SCAN": 204.74, "HSE06": 204.78, "PBEsol": 204.72}, {"member": "hydroxylated anatase TiO₂(001), with 4.7 terminal OH per nm²", "note": "2p3/2 of Cl in MoOCl4, bonded to Mo; its sort is unchecked against measurements", "r²SCAN": 204.4, "HSE06": 204.46, "PBEsol": 204.4}, {"member": "hydroxylated monoclinic ZrO₂(-111), with 4.5 bridging OH per nm²", "note": "2p3/2 of Cl in MoOCl4, bonded to Mo, and to Zr of the surface; its sort is unchecked against measurements", "r²SCAN": 203.07, "HSE06": 203.13, "PBEsol": 203.13}, {"member": "hydroxylated monoclinic HfO₂(-111), with 2.3 terminal OH and 2.3 bridging OH per nm²", "note": "2p3/2 of Cl in MoOCl4, bonded to Mo, and to Hf of the surface; the mean of 1 at 203.40 and 1 at 203.80 in r²SCAN; its own record has a doubt; its sort is unchecked against measurements", "r²SCAN": 203.6, "HSE06": 203.65, "PBEsol": 203.62}], "agreement": {"margin": 0.1, "all methods": {"on_each_member's_sign": {"agree": 5, "disagree": 0}, "on_each_pair's_order": {"agree": 10, "disagree": 0}}, "HSE06 against r²SCAN": {"on_each_member's_sign": {"agree": 5, "disagree": 0}, "on_each_pair's_order": {"agree": 10, "disagree": 0}, "mean_difference": 0.08, "mean_absolute_difference_as_percent_of_the_mean_size": 0.0, "mean_absolute_difference_in_changes_between_members_as_percent_of_their_mean_size": 5.5}, "PBEsol against r²SCAN": {"on_each_member's_sign": {"agree": 5, "disagree": 0}, "on_each_pair's_order": {"agree": 10, "disagree": 0}, "mean_difference": 0.006, "mean_absolute_difference_as_percent_of_the_mean_size": 0.0, "mean_absolute_difference_in_changes_between_members_as_percent_of_their_mean_size": 3.9}}}, {"quantity": "shift from free MoOCl4's Cl bonded to Mo, in eV", "methods_and_checks": ["Plane-wave PAW DFT in VASP 6.6.1, as the difference of total energies with and without a core hole, corrected on a surface for the hole's periodic images. Each functional takes the same structure, which r²SCAN+rVV10 in our DFT code relaxed, mostly from a learned potential's proposal. Each element's binding energies are tied to one measured line, so the functionals' agreement on their size shows little, and it's their changes between members that test them. The runs have a frozen core, and on our test molecules r²SCAN's 2p shifts of Al, Si, P and S were on average 6 to 7% larger than all-electron PySCF's, by up to 0.6 eV, and some metals' were off by as large a share or more. A small shift whose initial- and final-state parts nearly cancel can be off by a larger one. A member with unlike atoms of an element gives the sort that its note names. Unless the quantity names an element, that atom can be of another element from one member to the next, as the one that binds comes first. Outside metals each face has its own zero, its vacuum level, so a change of binding energy between faces includes that of their potentials, and spectra wouldn't show it as it stands. Members can differ in their site and coverage, and their own records have the known errors."], "members": [{"member": "hydroxylated α-Al₂O₃(0001), with 15.3 bridging OH per nm²", "note": "2p3/2 of Cl in MoOCl4, bonded to Mo; the mean of 1 at -3.50 and 3 at -3.08 in r²SCAN; counted from free MoOCl4's Cl bonded to Mo; its own record has a doubt; its sort is unchecked against measurements. At least one line's energy was slow to settle, probably as electrons drifted into a level that the hole pulls down, so every functional's value may include some or all of that transfer. At least one line's values, but for PBEsol's, are from a second start, which stops sooner, with less transfer of electrons, and where a transfer is real the first may be the better.", "r²SCAN": -3.19, "HSE06": -3.05, "PBEsol": -3.24}, {"member": "α-cristobalite SiO₂(101) with 4.9 single silanols per nm²", "note": "2p3/2 of Cl in MoOCl4, bonded to Mo; counted from free MoOCl4's Cl bonded to Mo; its sort is unchecked against measurements", "r²SCAN": -1.05, "HSE06": -1.06, "PBEsol": -1.09}, {"member": "hydroxylated anatase TiO₂(001), with 4.7 terminal OH per nm²", "note": "2p3/2 of Cl in MoOCl4, bonded to Mo; counted from free MoOCl4's Cl bonded to Mo; its sort is unchecked against measurements", "r²SCAN": -1.39, "HSE06": -1.38, "PBEsol": -1.42}, {"member": "hydroxylated monoclinic ZrO₂(-111), with 4.5 bridging OH per nm²", "note": "2p3/2 of Cl in MoOCl4, bonded to Mo, and to Zr of the surface; counted from free MoOCl4's Cl bonded to Mo; its sort is unchecked against measurements", "r²SCAN": -2.72, "HSE06": -2.71, "PBEsol": -2.68}, {"member": "hydroxylated monoclinic HfO₂(-111), with 2.3 terminal OH and 2.3 bridging OH per nm²", "note": "2p3/2 of Cl in MoOCl4, bonded to Mo, and to Hf of the surface; the mean of 1 at -2.40 and 1 at -1.99 in r²SCAN; counted from free MoOCl4's Cl bonded to Mo; its own record has a doubt; its sort is unchecked against measurements", "r²SCAN": -2.19, "HSE06": -2.2, "PBEsol": -2.2}], "agreement": {"margin": 0.1, "all methods": {"on_each_member's_sign": {"agree": 5, "disagree": 0}, "on_each_pair's_order": {"agree": 10, "disagree": 0}}, "HSE06 against r²SCAN": {"on_each_member's_sign": {"agree": 5, "disagree": 0}, "on_each_pair's_order": {"agree": 10, "disagree": 0}, "mean_difference": 0.028, "mean_absolute_difference_as_percent_of_the_mean_size": 1.7, "mean_absolute_difference_in_changes_between_members_as_percent_of_their_mean_size": 5.7}, "PBEsol against r²SCAN": {"on_each_member's_sign": {"agree": 5, "disagree": 0}, "on_each_pair's_order": {"agree": 10, "disagree": 0}, "mean_difference": -0.018, "mean_absolute_difference_as_percent_of_the_mean_size": 1.6, "mean_absolute_difference_in_changes_between_members_as_percent_of_their_mean_size": 3.7}}}, {"quantity": "O 1s binding energy from the clean face's vacuum level, in eV", "methods_and_checks": ["Plane-wave PAW DFT in VASP 6.6.1, as the difference of total energies with and without a core hole, corrected on a surface for the hole's periodic images. Each functional takes the same structure, which r²SCAN+rVV10 in our DFT code relaxed, mostly from a learned potential's proposal. Each element's binding energies are tied to one measured line, so the functionals' agreement on their size shows little, and it's their changes between members that test them. The runs have a frozen core, and on our test molecules r²SCAN's 2p shifts of Al, Si, P and S were on average 6 to 7% larger than all-electron PySCF's, by up to 0.6 eV, and some metals' were off by as large a share or more. A small shift whose initial- and final-state parts nearly cancel can be off by a larger one. A member with unlike atoms of an element gives the sort that its note names. Unless the quantity names an element, that atom can be of another element from one member to the next, as the one that binds comes first. Outside metals each face has its own zero, its vacuum level, so a change of binding energy between faces includes that of their potentials, and spectra wouldn't show it as it stands. Members can differ in their site and coverage, and their own records have the known errors."], "members": [{"member": "hydroxylated α-Al₂O₃(0001), with 15.3 bridging OH per nm²", "note": "1s of O in MoOCl4, bonded to Mo; its own record has a doubt; its sort is unchecked against measurements. Its energy was slow to settle, probably as electrons drifted into a level that the hole pulls down, so every functional's value may include some or all of that transfer. Its values, but for PBEsol's, are from a second start, which stops sooner, with less transfer of electrons, and where a transfer is real the first may be the better.", "HSE06": 536.0, "PBEsol": 535.71}, {"member": "α-cristobalite SiO₂(101) with 4.9 single silanols per nm²", "note": "1s of O in MoOCl4, bonded to Mo; its sort is unchecked against measurements", "r²SCAN": 537.98, "HSE06": 538.13, "PBEsol": 537.92}, {"member": "hydroxylated anatase TiO₂(001), with 4.7 terminal OH per nm²", "note": "1s of O in MoOCl4, bonded to Mo; its own record has a doubt; its sort is unchecked against measurements. Its energy was slow to settle, probably as electrons drifted into a level that the hole pulls down, so every functional's value may include some or all of that transfer.", "r²SCAN": 537.5, "HSE06": 537.69, "PBEsol": 537.46}, {"member": "hydroxylated monoclinic ZrO₂(-111), with 4.5 bridging OH per nm²", "note": "1s of O in MoOCl4, bonded to Mo; its sort is unchecked against measurements", "r²SCAN": 536.24, "HSE06": 536.39, "PBEsol": 536.24}, {"member": "hydroxylated monoclinic HfO₂(-111), with 2.3 terminal OH and 2.3 bridging OH per nm²", "note": "1s of O in MoOCl4, bonded to Mo; its own record has a doubt; its sort is unchecked against measurements. Its energy was slow to settle, probably as electrons drifted into a level that the hole pulls down, so every functional's value may include some or all of that transfer.", "r²SCAN": 536.74, "HSE06": 536.93, "PBEsol": 536.69}]}, {"quantity": "shift from free MoOCl4's O bonded to Mo, in eV", "methods_and_checks": ["Plane-wave PAW DFT in VASP 6.6.1, as the difference of total energies with and without a core hole, corrected on a surface for the hole's periodic images. Each functional takes the same structure, which r²SCAN+rVV10 in our DFT code relaxed, mostly from a learned potential's proposal. Each element's binding energies are tied to one measured line, so the functionals' agreement on their size shows little, and it's their changes between members that test them. The runs have a frozen core, and on our test molecules r²SCAN's 2p shifts of Al, Si, P and S were on average 6 to 7% larger than all-electron PySCF's, by up to 0.6 eV, and some metals' were off by as large a share or more. A small shift whose initial- and final-state parts nearly cancel can be off by a larger one. A member with unlike atoms of an element gives the sort that its note names. Unless the quantity names an element, that atom can be of another element from one member to the next, as the one that binds comes first. Outside metals each face has its own zero, its vacuum level, so a change of binding energy between faces includes that of their potentials, and spectra wouldn't show it as it stands. Members can differ in their site and coverage, and their own records have the known errors."], "members": [{"member": "hydroxylated α-Al₂O₃(0001), with 15.3 bridging OH per nm²", "note": "1s of O in MoOCl4, bonded to Mo; counted from free MoOCl4's O bonded to Mo; its own record has a doubt; its sort is unchecked against measurements. Its energy was slow to settle, probably as electrons drifted into a level that the hole pulls down, so every functional's value may include some or all of that transfer. Its values, but for PBEsol's, are from a second start, which stops sooner, with less transfer of electrons, and where a transfer is real the first may be the better.", "r²SCAN": -3.36, "HSE06": -3.23, "PBEsol": -3.41}, {"member": "α-cristobalite SiO₂(101) with 4.9 single silanols per nm²", "note": "1s of O in MoOCl4, bonded to Mo; counted from free MoOCl4's O bonded to Mo; its sort is unchecked against measurements", "r²SCAN": -1.13, "HSE06": -1.09, "PBEsol": -1.19}, {"member": "hydroxylated anatase TiO₂(001), with 4.7 terminal OH per nm²", "note": "1s of O in MoOCl4, bonded to Mo; counted from free MoOCl4's O bonded to Mo; its own record has a doubt; its sort is unchecked against measurements. Its energy was slow to settle, probably as electrons drifted into a level that the hole pulls down, so every functional's value may include some or all of that transfer.", "r²SCAN": -1.62, "HSE06": -1.53, "PBEsol": -1.66}, {"member": "hydroxylated monoclinic ZrO₂(-111), with 4.5 bridging OH per nm²", "note": "1s of O in MoOCl4, bonded to Mo; counted from free MoOCl4's O bonded to Mo; its sort is unchecked against measurements", "r²SCAN": -2.88, "HSE06": -2.84, "PBEsol": -2.87}, {"member": "hydroxylated monoclinic HfO₂(-111), with 2.3 terminal OH and 2.3 bridging OH per nm²", "note": "1s of O in MoOCl4, bonded to Mo; counted from free MoOCl4's O bonded to Mo; its own record has a doubt; its sort is unchecked against measurements. Its energy was slow to settle, probably as electrons drifted into a level that the hole pulls down, so every functional's value may include some or all of that transfer.", "r²SCAN": -2.38, "HSE06": -2.29, "PBEsol": -2.43}], "agreement": {"margin": 0.1, "all methods": {"on_each_member's_sign": {"agree": 5, "disagree": 0}, "on_each_pair's_order": {"agree": 10, "disagree": 0}}, "HSE06 against r²SCAN": {"on_each_member's_sign": {"agree": 5, "disagree": 0}, "on_each_pair's_order": {"agree": 10, "disagree": 0}, "mean_difference": 0.078, "mean_absolute_difference_as_percent_of_the_mean_size": 3.4, "mean_absolute_difference_in_changes_between_members_as_percent_of_their_mean_size": 4.0}, "PBEsol against r²SCAN": {"on_each_member's_sign": {"agree": 5, "disagree": 0}, "on_each_pair's_order": {"agree": 10, "disagree": 0}, "mean_difference": -0.038, "mean_absolute_difference_as_percent_of_the_mean_size": 1.8, "mean_absolute_difference_in_changes_between_members_as_percent_of_their_mean_size": 2.6}}}, {"quantity": "shift from the substrate's own line, of a surface atom that the species has changed, in eV", "methods_and_checks": ["Plane-wave PAW DFT in VASP 6.6.1, as the difference of total energies with and without a core hole, corrected on a surface for the hole's periodic images. Each functional takes the same structure, which r²SCAN+rVV10 in our DFT code relaxed, mostly from a learned potential's proposal. Each element's binding energies are tied to one measured line, so the functionals' agreement on their size shows little, and it's their changes between members that test them. The runs have a frozen core, and on our test molecules r²SCAN's 2p shifts of Al, Si, P and S were on average 6 to 7% larger than all-electron PySCF's, by up to 0.6 eV, and some metals' were off by as large a share or more. A small shift whose initial- and final-state parts nearly cancel can be off by a larger one. A member with unlike atoms of an element gives the sort that its note names. Unless the quantity names an element, that atom can be of another element from one member to the next, as the one that binds comes first. Outside metals each face has its own zero, its vacuum level, so a change of binding energy between faces includes that of their potentials, and spectra wouldn't show it as it stands. Members can differ in their site and coverage, and their own records have the known errors."], "members": [{"member": "hydroxylated α-Al₂O₃(0001), with 15.3 bridging OH per nm²", "note": "1s of surface O bonded to H and Al, and to Mo of the species; its own record has a doubt; its sort is unchecked against measurements. Its energy was slow to settle, probably as electrons drifted into a level that the hole pulls down, so every functional's value may include some or all of that transfer. Its values, but for PBEsol's, are from a second start, which stops sooner, with less transfer of electrons, and where a transfer is real the first may be the better.", "HSE06": 1.82, "PBEsol": 1.58}, {"member": "α-cristobalite SiO₂(101) with 4.9 single silanols per nm²", "note": "1s of surface O bonded to H and Si, and to Mo of the species; its sort is unchecked against measurements", "r²SCAN": 0.74, "HSE06": 0.78, "PBEsol": 0.66}, {"member": "hydroxylated anatase TiO₂(001), with 4.7 terminal OH per nm²", "note": "1s of surface O bonded to H and Ti, and to Mo of the species; its sort is unchecked against measurements", "r²SCAN": 0.88, "HSE06": 0.84, "PBEsol": 0.83}, {"member": "hydroxylated monoclinic ZrO₂(-111), with 4.5 bridging OH per nm²", "note": "3d5/2 of surface Zr bonded to 6 O, and to Cl of the species; its sort is unchecked against measurements", "r²SCAN": 0.08, "HSE06": 0.1, "PBEsol": 0.07}, {"member": "hydroxylated monoclinic HfO₂(-111), with 2.3 terminal OH and 2.3 bridging OH per nm²", "note": "4f7/2 of surface Hf bonded to 6 O, and to Cl of the species; its own record has a doubt; its sort is unchecked against measurements", "r²SCAN": -0.07, "HSE06": -0.06, "PBEsol": -0.08}]}, {"quantity": "Mo 3d5/2 binding energy from the clean face's vacuum level, in eV", "methods_and_checks": ["Plane-wave PAW DFT in VASP 6.6.1, as the difference of total energies with and without a core hole, corrected on a surface for the hole's periodic images. Each functional takes the same structure, which r²SCAN+rVV10 in our DFT code relaxed, mostly from a learned potential's proposal. Each element's binding energies are tied to one measured line, so the functionals' agreement on their size shows little, and it's their changes between members that test them. The runs have a frozen core, and on our test molecules r²SCAN's 2p shifts of Al, Si, P and S were on average 6 to 7% larger than all-electron PySCF's, by up to 0.6 eV, and some metals' were off by as large a share or more. A small shift whose initial- and final-state parts nearly cancel can be off by a larger one. A member with unlike atoms of an element gives the sort that its note names. Unless the quantity names an element, that atom can be of another element from one member to the next, as the one that binds comes first. Outside metals each face has its own zero, its vacuum level, so a change of binding energy between faces includes that of their potentials, and spectra wouldn't show it as it stands. Members can differ in their site and coverage, and their own records have the known errors."], "members": [{"member": "α-cristobalite SiO₂(101) with 4.9 single silanols per nm²", "note": "3d5/2 of Mo in MoOCl4, bonded to O and 4 Cl, and to O of the surface; its own record has a doubt; its sort is unchecked against measurements. Its energy was slow to settle, probably as electrons drifted into a level that the hole pulls down, so every functional's value may include some or all of that transfer. Its values, but for PBEsol's, are from a second start, which stops sooner, with less transfer of electrons, and where a transfer is real the first may be the better.", "HSE06": 239.88, "PBEsol": 238.52}, {"member": "hydroxylated anatase TiO₂(001), with 4.7 terminal OH per nm²", "note": "3d5/2 of Mo in MoOCl4, bonded to O and 4 Cl, and to O of the surface; its own record has a doubt; its sort is unchecked against measurements. Its energy was slow to settle, probably as electrons drifted into a level that the hole pulls down, so every functional's value may include some or all of that transfer. Its values, but for PBEsol's, are from a second start, which stops sooner, with less transfer of electrons, and where a transfer is real the first may be the better.", "HSE06": 239.55, "PBEsol": 238.16}, {"member": "hydroxylated monoclinic ZrO₂(-111), with 4.5 bridging OH per nm²", "note": "3d5/2 of Mo in MoOCl4, bonded to O and 4 Cl, and to 2 O of the surface; its own record has a doubt; its sort is unchecked against measurements. Its energy was slow to settle, probably as electrons drifted into a level that the hole pulls down, so every functional's value may include some or all of that transfer.", "r²SCAN": 237.54, "HSE06": 238.31, "PBEsol": 237.01}, {"member": "hydroxylated monoclinic HfO₂(-111), with 2.3 terminal OH and 2.3 bridging OH per nm²", "note": "3d5/2 of Mo in MoOCl4, bonded to O and 4 Cl, and to O of the surface; its own record has a doubt; its sort is unchecked against measurements. Its energy was slow to settle, probably as electrons drifted into a level that the hole pulls down, so every functional's value may include some or all of that transfer.", "r²SCAN": 237.76, "HSE06": 238.69, "PBEsol": 237.19}]}, {"quantity": "shift from free MoOCl4's Mo bonded to O and 4 Cl, in eV", "methods_and_checks": ["Plane-wave PAW DFT in VASP 6.6.1, as the difference of total energies with and without a core hole, corrected on a surface for the hole's periodic images. Each functional takes the same structure, which r²SCAN+rVV10 in our DFT code relaxed, mostly from a learned potential's proposal. Each element's binding energies are tied to one measured line, so the functionals' agreement on their size shows little, and it's their changes between members that test them. The runs have a frozen core, and on our test molecules r²SCAN's 2p shifts of Al, Si, P and S were on average 6 to 7% larger than all-electron PySCF's, by up to 0.6 eV, and some metals' were off by as large a share or more. A small shift whose initial- and final-state parts nearly cancel can be off by a larger one. A member with unlike atoms of an element gives the sort that its note names. Unless the quantity names an element, that atom can be of another element from one member to the next, as the one that binds comes first. Outside metals each face has its own zero, its vacuum level, so a change of binding energy between faces includes that of their potentials, and spectra wouldn't show it as it stands. Members can differ in their site and coverage, and their own records have the known errors."], "members": [{"member": "α-cristobalite SiO₂(101) with 4.9 single silanols per nm²", "note": "3d5/2 of Mo in MoOCl4, bonded to O and 4 Cl, and to O of the surface; counted from free MoOCl4's Mo bonded to O and 4 Cl; its own record has a doubt; its sort is unchecked against measurements. Its energy was slow to settle, probably as electrons drifted into a level that the hole pulls down, so every functional's value may include some or all of that transfer. Its values, but for PBEsol's, are from a second start, which stops sooner, with less transfer of electrons, and where a transfer is real the first may be the better.", "HSE06": -0.9, "PBEsol": -1.01}, {"member": "hydroxylated anatase TiO₂(001), with 4.7 terminal OH per nm²", "note": "3d5/2 of Mo in MoOCl4, bonded to O and 4 Cl, and to O of the surface; counted from free MoOCl4's Mo bonded to O and 4 Cl; its own record has a doubt; its sort is unchecked against measurements. Its energy was slow to settle, probably as electrons drifted into a level that the hole pulls down, so every functional's value may include some or all of that transfer. Its values, but for PBEsol's, are from a second start, which stops sooner, with less transfer of electrons, and where a transfer is real the first may be the better.", "HSE06": -1.24, "PBEsol": -1.38}, {"member": "hydroxylated monoclinic ZrO₂(-111), with 4.5 bridging OH per nm²", "note": "3d5/2 of Mo in MoOCl4, bonded to O and 4 Cl, and to 2 O of the surface; counted from free MoOCl4's Mo bonded to O and 4 Cl; its own record has a doubt; its sort is unchecked against measurements. Its energy was slow to settle, probably as electrons drifted into a level that the hole pulls down, so every functional's value may include some or all of that transfer.", "r²SCAN": -2.54, "HSE06": -2.48, "PBEsol": -2.52}, {"member": "hydroxylated monoclinic HfO₂(-111), with 2.3 terminal OH and 2.3 bridging OH per nm²", "note": "3d5/2 of Mo in MoOCl4, bonded to O and 4 Cl, and to O of the surface; counted from free MoOCl4's Mo bonded to O and 4 Cl; its own record has a doubt; its sort is unchecked against measurements. Its energy was slow to settle, probably as electrons drifted into a level that the hole pulls down, so every functional's value may include some or all of that transfer.", "r²SCAN": -2.31, "HSE06": -2.1, "PBEsol": -2.35}]}]}